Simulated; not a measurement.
{"formula": "ThPd2Ge2", "space_group": "I4/mmm", "property": "optical response and colour of a metal", "method": {"name": "r²SCAN", "program": "dft", "known_error": "In our tests on 21 metals, its reflectance near 633 nm missed the measured one by 4 percentage points in the median, but by 19 to 28 in copper, TiN and AuAl₂, and in an earlier test by 38 in VN."}, "notes": ["The spectrum is that of independent particles, without local fields or spin–orbit coupling. The free electrons' damping isn't calculated, but taken as 0.1 eV. The transitions between bands are smeared by 0.1 eV, and their lifetimes, which would smooth peaks and dips, are left out.", "A reflectance is a flat surface's at normal incidence, and the colour is that of its mirror reflection in daylight. They and ε are means over polarisations. The film is free-standing and has that mean ε, and the sunlight is AM1.5G. The sphere is far smaller than the wavelength, and a value for a range is a mean over photon energy.", "The lowest plasmon is taken as the first energy at which ε₁ rises through zero with an ε₂ under 2, or under 5 if that zero is sharp. The strongest peak of energy loss can lie far higher. Over 8 eV ε₁ often grazes zero, so the plasmon can be many eV wide, and another zero could have counted. Its energy hasn't been tested against measurement."], "caution": "The crystal's structure or ground state is in some doubt; see the notes after the results.", "values": {"unscreened_plasma_energy_of_free_electrons_eV": 5.02, "least_unscreened_plasma_energy_over_polarisations_eV": 4.35, "polarisation_of_plasmon_and_onset": "along c", "lowest_plasmon_eV": 15.17, "interband_onset_eV": null, "reflectance_percent": {"450 nm": 38, "550 nm": 51, "633 nm": 50, "650 nm": 49}, "permittivity_at_633_nm": {"ε1": 2.1, "ε2": 17}, "interband_ε2": {"0.5 eV": 22, "0.75 eV": 25, "1 eV": 22, "1.25 eV": 15, "1.5 eV": 15, "2 eV": 16, "3 eV": 9.0, "5 eV": 11}, "colour_CIELAB": {"L*": 76, "a*": -5, "b*": 12, "C*": 13}, "sunlight_absorbed_by_an_opaque_piece_percent": 47, "daylight_through_a_10_nm_film_percent": 29, "width_of_hyperbolic_range_eV": 0.0, "absorption_of_a_small_sphere_in_water_um2_per_um3": {"400 to 700 nm": 19, "700 to 1350 nm": 7.3}, "mean_interband_ε2_from_800_to_2500_nm": 20}, "structure": {"cell": {"a": 4.317, "c": 10.161}, "sites": [["Th", "2a", 0, 0, 0], ["Pd", "4d", 0, 0.5, 0.25], ["Ge", "4e", 0, 0, 0.3789]], "relaxed_in": "r²SCAN", "starting_structure": "a calculated one from the Materials Project"}, "ground_state": {"method": "r²SCAN", "program": "dft", "energy_above_hull_meV_per_atom": 0, "magnetic_order": "none"}, "notes_on_the_results": {"notes": ["The free electrons' plasma energy is 5.02 eV (4.3 across c and 6.2 along c). The plasmon is given for light polarised along c, where the crystal conducts best. That polarisation's ε₁ first rises through zero at 2.60 eV, but with an ε₂ of 7.2 that is too damped to count as a plasmon. The lowest zero that is sharp, or has little loss, is the plasmon at 15.17 eV.", "Up to 8 eV, the mean ε₂ of the transitions between bands has local peaks of 25 at 0.8 eV and 11 at 5.6 eV. For light polarised along c, the ε₂ of the transitions between bands is already over 1 at 0.3 eV, the lowest energy that is looked at, so no onset is given. A clear window, in which it stays under 1 just above the plasmon, is looked for only where the plasmon lies under 5 eV.", "At 633 nm, by axis, ε is 5.4 + 17i across c and −4.5 + 16i along c. Depending on the polarisation, it reflects 47% across c and 56% along c, a contrast of 9 points.", "Between 0.5 and 5 eV, a small sphere of it in water absorbs with its most prominent peak at 2.68 eV, where its cross-section for each volume is 26 μm² per μm³ and ε is 1.1 + 7.2i for the polarisation that absorbs most. By 5 eV that cross-section has risen further, to 37. The sphere's plasmon needs ε₁ near −3.5 and a small ε₂.", "From 1.32 eV to 2.39 eV, ε₁ is negative for one polarisation and positive for another, and that is the widest of several such stretches. But to count as hyperbolic it has to be larger in size than ε₂ in both, and no such range is 0.05 eV wide. Within that stretch it comes nearest at 1.99 eV, where ε is 5.2 + 17i across c and −4.6 + 15i along c.", "The remaining notes are on the crystal's structure and ground state.", "Learned potentials relaxed some other structures of this formula and put them higher, and DFT didn't calculate them, so one may still be lower."]}, "run_times": {"this_property": ["r²SCAN single point with independent-particle optics (5 atoms, 600 k-points, 51 empty bands): 4.0 min on 4 vCPUs (AMD EPYC)."]}}